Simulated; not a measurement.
{"molecule": "RhF2", "what": "The cross section and rate for the ionisation of rhodium difluoride by electrons, with its polarisability, in the gas", "formula": "F2Rh", "about": "Each species is calculated as one molecule in vacuum, in its lowest form found. Molecules are chosen to fill series, and some have never been made.", "series": ["The ions of MF2, in the gas", "The ions of RhFX, in the gas", "The ions of RhX2, in the gas", "The ions of RhH₂₋ₙFₙ, in the gas", "The ions of RhMe₂₋ₙFₙ, in the gas", "The ions of RhFₙ, in the gas", "The ions of RhF₂₋ₙClₙ, in the gas", "The ions of RhF₂₋ₙ(NH2)ₙ, in the gas", "The ions of RhF₂₋ₙ(OH)ₙ, in the gas"], "method": {"structure": "The lowest form found of the neutral, a quartet, from starts that the learned potential OrbMol-v2 proposed. It was relaxed in ωB97X-D3(BJ), in PySCF.", "cross_section": "The binary-encounter-Bethe (BEB) model of Kim and Rudd (Phys. Rev. A 50, 3954), a formula with no fitted constant, on the binding and kinetic energies of Hartree–Fock orbitals from PySCF 2.15.1. Those are in def2-TZVP. The level with the largest share (97%) of the orbital that ωB97X-D3(BJ)'s ion lacks is moved to ωB97M-V's vertical ionisation energy, as is any that lies above that, and the others keep Hartree–Fock's energies, which are often too deep. The rates depend strongly on those levels, so they're rougher than the peak. It's the total over all the ions that a collision gives, but leaves out excitation followed by autoionisation. Orbitals of like energies are listed together. Atoms beyond Ne have that basis uncontracted, and SBKJC core potentials, after Huo and Kim (Chem. Phys. Lett. 319, 576). Ionisation from those cores is left out.", "on_G₀W₀'s_levels": "The same sum, on ωB97X-D3(BJ)'s orbitals in that basis, with their binding energies from PySCF's G₀W₀ (density-fitted, by analytic continuation), and with no level moved. Each estimates a band of the photoelectron spectrum, without spin–orbit coupling, though beyond about 20 eV a real band often breaks up into satellites. Levels that DFT puts deeper than 40 eV only keep DFT's energies, and are marked so. A level's make-up is Löwdin's, in the free atoms' orbitals. Each spin has levels of its own, which only roughly stand for the ion's multiplets.", "dipole_and_polarisability": "ωB97M-V without its VV10 term, in PySCF, with all electrons in x2c-TZVPPall and diffuse functions. The polarisability is the electronic part alone, from the dipole in small static fields."}, "checks_against_measurements": ["On 1 measured peak cross section of a transition metal's compound, BEB on Hartree–Fock's levels is off by 0.30 Å² (2.0%), but that is too few to judge. BEB on G₀W₀'s levels is off by 9.7%.", "The rates, and the cross sections away from the peak, aren't checked.", "On 23 measured first photoelectron bands of transition metals' compounds (mostly closed shells), G₀W₀ is off by a mean of 0.25 eV (2.6%) and at most 0.7 eV, which passes the limit of 5% that was set beforehand. Their deeper levels aren't checked.", "On 16 measured polarisabilities (of hydrides, halides, three metallocenes and OsO4), ωB97M-V is off by a mean of 0.31 Å³ (3.6%), which passes the limit of 6% that was set beforehand, as do its trends. It had no case like this one, so this counts as unchecked."], "vertical_ionisation_energy_eV": {"ωB97M-V": 11.05, "PBE0-D3(BJ)": 10.96, "r²SCAN-D4": 10.67, "B2GP-PLYP-D3(BJ)": 10.99, "CCSD(T)": 11.04}, "Hartree–Fock_orbitals_[binding_eV,kinetic_eV,electrons]": [[13.0, 73.3, 1, "moved to the ionisation energy"], [13.2, 77.0, 2], [14.7, 95.2, 2], [15.7, 79.1, 4], [16.1, 85.6, 1], [16.3, 76.5, 2], [16.8, 83.7, 3], [18.4, 78.6, 1], [19.4, 75.3, 2], [20.5, 79.9, 1], [40.9, 106.2, 3], [41.8, 104.4, 1], [63.0, 64.9, 1], [65.1, 65.8, 2], [69.8, 65.1, 2], [72.9, 66.0, 1], [102.6, 43.5, 1], [107.9, 43.3, 1], [714.0, 1013.4, 4]], "BEB_cross_section_Å²": {"12 eV": 0.028, "15 eV": 0.199, "20 eV": 1.13, "30 eV": 3.08, "50 eV": 5.05, "70 eV": 5.85, "100 eV": 6.22, "200 eV": 5.69, "500 eV": 3.77, "1000 eV": 2.4}, "its_peak": {"eV": 110, "Å²": 6.24}, "BEB_rate_coefficient_for_Maxwellian_electrons_m³_per_s": {"kT = 2 eV": {"value": 3.6e-17, "with_the_methods'_highest_and_lowest_ionisation_energies": [3.6e-17, 4.1e-17]}, "kT = 3 eV": {"value": 4.4e-16, "with_the_methods'_highest_and_lowest_ionisation_energies": [4.4e-16, 4.7e-16]}, "kT = 5 eV": {"value": 4.2e-15, "with_the_methods'_highest_and_lowest_ionisation_energies": [4.2e-15, 4.3e-15]}, "kT = 10 eV": {"value": 2.9e-14, "with_the_methods'_highest_and_lowest_ionisation_energies": [2.9e-14, 3e-14]}}, "on_G₀W₀'s_levels": {"G₀W₀_levels_[binding_eV,kinetic_eV,electrons,make-up]": [[10.9, 75.5, 2, "100% Rh 4d"], [11.1, 66.3, 1, "48% Rh 4d, 24% F 2p"], [12.2, 96.0, 2, "52% Rh 4d, 47% F 2p"], [12.7, 76.7, 2, "100% Rh 4d"], [14.0, 81.3, 2, "99% F 2p"], [14.5, 88.1, 1, "98% F 2p"], [14.8, 75.9, 2, "82% F 2p"], [15.0, 85.7, 3, "99% F 2p"], [16.4, 76.4, 3, "61% F 2p, 37% Rh 4d"], [17.6, 81.3, 1, "63% F 2p, 32% Rh 4d"], [35.3, 106.9, 2, "94% F 2s"], [36.1, 107.9, 2, "94% F 2s"], [57.9, 65.6, 3, "99% Rh 4p", "DFT's"], [59.6, 65.6, 2, "100% Rh 4p", "DFT's"], [61.9, 65.7, 1, "98% Rh 4p", "DFT's"], [91.4, 44.0, 1, "99% Rh 4s", "DFT's"], [93.7, 44.0, 1, "99% Rh 4s", "DFT's"], [673.3, 1012.9, 4, "100% F 1s", "DFT's"]], "BEB_cross_section_Å²": {"12 eV": 0.0923, "15 eV": 0.64, "20 eV": 2.17, "30 eV": 4.49, "50 eV": 6.68, "70 eV": 7.51, "100 eV": 7.81, "200 eV": 6.95, "500 eV": 4.5, "1000 eV": 2.85}, "its_peak": {"eV": 101, "Å²": 7.81}, "BEB_rate_coefficient_for_Maxwellian_electrons_m³_per_s": {"kT = 2 eV": 9.5e-17, "kT = 3 eV": 9.7e-16, "kT = 5 eV": 7.5e-15, "kT = 10 eV": 4.4e-14}, "agreement": "Its first level, at 10.92 eV, is 1% below ωB97M-V's vertical ionisation energy without its spin–orbit shift. Its peak is 25% above that on Hartree–Fock's levels, and its rate at kT = 3 eV is 120% above theirs."}, "in_ωB97M-V": {"dipole_moment_D": 0.0, "mean_polarisability_Å³": 4.5}, "atoms_in_ωB97X-D3(BJ)_Å": "Rh 0.000 0.000 0.000; F 1.728 -0.160 0.635; F -1.728 0.160 -0.635", "run_times": ["ωB97X-D3(BJ) relaxations of a neutral species, with its vibrations, and its single points in four functionals and with spin–orbit coupling, and its ions at that structure, its Hartree–Fock orbitals and its dipole in small fields, in PySCF (3 atoms): 468 s on 4 vCPUs (AMD EPYC).", "ωB97X-D3(BJ) single points of a neutral and its cation, with the neutral's Hartree–Fock orbitals and G0W0 levels, in PySCF (3 atoms): 14 s on 4 vCPUs (AMD EPYC)."]}